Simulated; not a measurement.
{"formula": "CuZnRhF6", "space_group": "P4_2nm", "property": "Bader charges", "method": {"name": "r²SCAN, with Bader's analysis of the density", "program": "our DFT code", "known_error": "In our tests on over 100 crystals, our DFT code's and VASP's mean charges of an element differed by 0.01 e in the median, and by about 0.3 e at most, in perchlorates, where our DFT code's match a calculation with all the electrons."}, "notes": ["A Bader charge is not an oxidation state: in a salt it's usually smaller, and in an alloy it also counts how the atoms share the space.", "Our own script averages the atoms' charges, and gives any maximum of the density on a bond between two like atoms of a non-metal or metalloid to those atoms.", "The remaining notes are on the crystal's structure and ground state.", "r²SCAN puts Cu's and Ag's filled d levels too high, so such a compound's gap is typically 1 to 2 eV too narrow, and can close."], "structure": {"cell": {"a": 4.752, "c": 9.571}, "sites": [["Cu", "2a", 0, 0, 0], ["Zn", "2a", 0, 0, 0.3305], ["Rh", "2a", 0, 0, 0.665], ["F", "4c", 0.1915, 0.1915, 0.5018], ["F", "4c", 0.1997, 0.1997, 0.825], ["F", "4c", 0.1996, 0.1996, 0.1688]], "relaxed_in": "r²SCAN", "starting_structure": "a calculated one from the Alexandria database"}, "values": {"mean_charges_e": {"Cu": 1.06, "Zn": 1.53, "Rh": 1.55, "F": -0.69}, "mean_basin_volumes_Å3": {"Cu": 10.6, "Zn": 8.9, "Rh": 12.8, "F": 12.6}}, "ground_state": {"method": "r²SCAN", "program": "our DFT code", "energy_above_hull_meV_per_atom": 97, "magnetic_order": "none"}, "run_times": {"this_property": ["Our DFT code, r²SCAN single point with Bader charges (18 atoms, 192 k-points): 34 s on 4 vCPUs (AMD EPYC)."]}}